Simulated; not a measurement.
{"formula": "Zr3Fe8Al", "space_group": "R3m", "property": "orbital make-up of the electronic states", "method": {"name": "r²SCAN, with Löwdin's projections of the states", "program": "our DFT code", "known_error": "In our tests on 61 crystals, our DFT code and VASP agreed within 0.05 eV on a centre and 1 point on a share nine times in ten, but another choice of orbitals often changes a share by 10 to 60% of itself, and typically moves a centre by 0.1 eV, or by 0.3 for an early metal's d and 0.7 for a metal's p."}, "notes": ["Our DFT code projects the states on free atoms' orbitals, made orthogonal by Löwdin's method, and our own script averages over energy, so counts and shares are approximate.", "A shell's centre is the mean energy of the middle 80% of its filled states, over all its element's atoms, and its marks are the means around their 10% and 90% points. Its count includes its share of the bonds, so a formally empty shell has one too.", "Energies are from the Fermi level, and states are counted down to −12 eV, or −17 for Zr 4d and Al 3p. A shell may have gaps between its marks, so its centre is a mean and needn't be a level. Weight in a distant band can pull a mark far out, and the centre too.", "Densities of states are of both spins, and are converged to about 5%, except beside narrow peaks and in dips. Those at the Fermi level are averaged over about 0.1 eV, so beside a steep edge they take in its tail.", "The rest of the states lies in shells that aren't named, such as most elements' outer s, or in no orbital, as between the atoms. Most metals' empty p shells aren't projected on, so their neighbours' counts and shares take in part of that weight.", "The remaining notes are on the crystal's structure and ground state.", "r²SCAN puts the magnetic metals Cr, Fe and Co too low in energy beside many of their compounds, so one that has been made can seem unstable, most of all where that element is among its competing phases.", "r²SCAN can give a metal moments that are too large, or that the real one lacks, and can choose the wrong order."], "caution": "The crystal's structure or ground state is in some doubt; see the notes after the results.", "structure": {"cell": {"a": 4.952, "c": 24.259}, "sites": [["Zr", "3a", 0, 0, 0], ["Zr", "3a", 0, 0, 0.1276], ["Zr", "3a", 0, 0, 0.5064], ["Fe", "3a", 0, 0, 0.3146], ["Fe", "3a", 0, 0, 0.8149], ["Fe", "9b", 0.1672, 0.8328, 0.3973], ["Fe", "9b", 0.1673, 0.8327, 0.8994], ["Al", "3a", 0, 0, 0.6291]], "relaxed_in": "r²SCAN", "starting_structure": "a calculated one from the Materials Project"}, "values": {"filled_shells": {"Zr 4d": {"electrons_per_atom": 3.2, "centre_eV": -2.3, "lower_mark_eV": -4.5, "upper_mark_eV": -0.6}, "Fe 3d": {"electrons_per_atom": 6.8, "centre_eV": -2.4, "lower_mark_eV": -4.1, "upper_mark_eV": -0.8}, "Al 3p": {"electrons_per_atom": 2.6, "centre_eV": -3.23, "lower_mark_eV": -5.6, "upper_mark_eV": -0.8}}, "states_at_the_fermi_level_per_eV_per_atom": 0.47, "mean_states_per_eV_per_atom_in_ranges_from_the_fermi_level": {"−1.5 to 0 eV": 1.2, "−0.3 to 0 eV": 0.64, "0 to 0.3 eV": 0.54, "0 to 1.5 eV": 0.78}, "shares_at_the_fermi_level_percent": {"Fe 3d": 53, "Zr 4d": 22, "Al 3p": 6, "the rest": 19}, "states_at_the_fermi_level_per_eV_per_atom_of_its_element": {"Zr 4d": 0.41, "Fe 3d": 0.37, "Al 3p": 0.36}}, "ground_state": {"method": "r²SCAN", "program": "our DFT code", "energy_above_hull_meV_per_atom": 13, "magnetic_order": "ferrimagnetic"}, "notes_on_the_results": {"notes": ["Within 1.5 eV of the Fermi level the density of states, per eV and atom and averaged over about 0.1 eV, is highest (1.95) at −1.20 eV. Within 1.5 eV of the Fermi level it is lowest (0.45) at −0.05 eV.", "The remaining notes are on the crystal's structure and ground state.", "Learned potentials relaxed some other structures of this formula and put them higher, and DFT didn't calculate them, so one may still be lower."]}, "run_times": {"this_property": ["Our DFT code, r²SCAN single point with density of states (12 atoms, 9×9×9 k-mesh, 16×16×16 k-mesh for the density of states, spin-polarised): 3.1 min on 16 vCPUs (AMD EPYC)."]}}